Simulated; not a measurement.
{"material": "amorphous SiO₂/largely crystalline HfO₂ with an oxide layer of 75% Mo and 25% P", "family": "dipole layers between amorphous silica and largely crystalline hafnia", "design": {"dopant": "Mo", "codopant": "P", "share": 25}, "added_cations_1e14_per_cm2": {"Mo": 5.44, "P": 1.81}, "method": "Learned potentials made this structure. NEP89 quenched the two films, and PET-MAD relaxed them, and then, with every mass set to 25 u, melted the middle of the stack at 5000 K, held it at 3200 K for 4.5 ps, cooled it to 1400 K in 9 ps and then to 100 K, and relaxed it. r²SCAN at 500 eV (PAW, Γ point, dipole correction) then relaxed it for up to 12 steps, towards 0.12 eV/Å. Atoms tagged 0 stayed where the potentials put them, and those tagged 2 moved as one body. The undoped stacks' and crystalline oxides' values were calculated beforehand in the DFT code, with the same PAW files. A threshold shift is the vacuum step of a blank, which is the same stack with a layer of HfO₂, less this stack's. In trials with P alone, no chain of bonds joined the silica to the hafnia in 3 of 16 cells. The shift of such a cell is that of two separate faces with the oxide between them, and not of a bonded gate stack.", "check_against_measurements": "This method missed its check: for six elements, differences between mean shifts were 0.32 V off, where 0.25 was allowed and predicting no change gives 0.44. That supports a large change's direction, and not its size. The other quantities are unchecked. No measured shift was compared for Mo. No measured shift was compared for P.", "limits": "There is no silicon channel, gate metal or fixed charge, and the layer was put at the interface by hand. The potentials have no explicit long-range electrostatics. PET-MAD's energies favour large dipoles more than r²SCAN's do, so it probably exaggerates differences between layers. The slab's free faces can set its gap. The melt's height is fixed by an assumed volume for each oxide, which the added thickness mostly repeats.", "note": "This is one small glass. Its step scatters from glass to glass by 0.6 to 1.2 V, depending on the layer, so only the mean of many is a prediction. A state's shares are as the DFT code divides it among the atoms, and another division would give other shares.", "zero_of_the_shifts": "The blank only adds HfO₂ to HfO₂, which should shift nothing, yet its vacuum step lies 0.26 ± 0.05 V from that of the stack with no layer, for an unknown cause. So the zero of these shifts is unsure by about that much, and those from the blank were mostly more negative than the measured ones. This layer's mean shift is negative from the blank and positive from the stack with no layer, so the calculation doesn't show which way it moves a threshold.", "r2SCAN": {"vacuum_step_hafnia_less_silica_eV": -1.948, "slab_gap_eV": 1.851, "highest_filled_state_shares": {"Si": 0.01, "O": 0.94, "Hf": 0.0, "P": 0.05, "Mo": 0.0}, "lowest_empty_state_shares": {"Si": 0.0, "O": 0.4, "Hf": 0.03, "P": 0.01, "Mo": 0.56}, "threshold_shift_V": -0.074, "largest_force_left_eV_per_angstrom": 0.31, "dopants": {"Mo": {"effective_coordination_number": 4.01, "oxygen_bond_angstrom": 1.792, "share_of_its_oxygens_on_Si": 0.2, "share_of_its_oxygens_on_Hf": 0.44}, "P": {"effective_coordination_number": 3.82, "oxygen_bond_angstrom": 1.532, "share_of_its_oxygens_on_Si": 0.25, "share_of_its_oxygens_on_Hf": 0.25}}, "Si_O_Si_bridges": 44, "oxygens_on_one_Si": 8, "O_O_bonds": 0}, "structure_from_the_learned_potentials": {"cell_angstrom": [10.5, 10.5, 31.0], "elements": "Si O Si O Si O Si Si O O O Si O Si O O O Si O O O O Si O Si O O O O Si O O O O O O Si Si Si Si Si O O O O O Si O O O O O O O O O Si O O O Si Si O O O Si O Si O O Si Si O O Hf Hf O O Hf O Hf O O O O Hf Hf O Hf O Hf O O Hf O O O O O Hf O Hf O O O O Hf O O O O Hf O O Hf O O Hf Hf O O Hf O Hf Hf O Hf O O O Hf O O O Hf O O O O O O Hf Hf O O O O O O O O O P Mo Mo O O O O O O O Mo Mo P O O O Mo O O O Mo O O", "tags": "0101000011111101111111011001100100101110100001111000001000010100110100101212211221211221122211122111212111112212111122111222121212212212221212221111111111111111111111111111111", "positions_angstrom": [[3.743, 9.258, 7.436], [4.772, 9.556, 14.941], [0.996, 9.025, 6.594], [4.63, 3.369, 11.318], [5.669, 6.847, 7.602], [3.729, 0.395, 7.649], [1.188, 6.043, 6.275], [9.689, 3.949, 6.043], [8.864, 9.308, 12.735], [1.587, 8.043, 12.58], [8.83, 4.56, 12.071], [8.752, 1.561, 9.485], [1.204, 7.266, 10.208], [1.415, 3.885, 10.972], [6.398, 7.084, 9.027], [1.159, 6.556, 16.93], [5.276, 1.334, 12.961], [9.489, 3.011, 14.912], [0.301, 4.497, 9.99], [9.304, 1.083, 11.001], [7.974, 3.145, 15.46], [0.706, 2.785, 11.919], [3.985, 4.706, 6.396], [8.125, 6.247, 14.075], [5.299, 0.25, 11.749], [5.349, 4.508, 5.47], [6.988, 3.467, 7.304], [8.545, 3.118, 9.869], [2.991, 9.937, 13.276], [10.188, 5.199, 8.709], [9.614, 4.097, 7.671], [0.658, 0.235, 12.712], [8.946, 6.193, 8.993], [3.477, 3.138, 6.634], [1.933, 5.246, 11.758], [4.702, 2.614, 8.716], [5.498, 2.902, 12.599], [9.327, 5.456, 13.296], [4.0, 2.436, 10.174], [4.295, 1.884, 7.332], [7.81, 3.857, 11.082], [2.595, 9.152, 6.286], [4.532, 5.652, 7.646], [8.241, 4.316, 5.338], [0.747, 9.041, 8.205], [4.251, 0.87, 10.653], [1.17, 6.716, 11.762], [7.693, 7.316, 11.185], [10.271, 6.487, 12.532], [8.18, 1.117, 6.3], [0.695, 7.567, 5.927], [9.844, 1.242, 8.309], [0.072, 10.287, 6.106], [0.232, 5.026, 5.457], [1.819, 9.758, 10.66], [2.716, 5.594, 5.871], [6.854, 4.629, 6.152], [5.634, 1.477, 6.519], [7.288, 1.22, 8.71], [9.513, 1.948, 13.675], [9.772, 1.103, 6.658], [10.269, 1.515, 12.302], [5.046, 8.304, 7.099], [3.22, 8.6, 8.829], [6.924, 4.99, 10.366], [7.563, 6.376, 9.856], [6.85, 6.189, 6.662], [1.708, 8.648, 9.473], [0.929, 5.877, 7.886], [10.278, 2.436, 5.859], [1.72, 9.618, 12.282], [7.044, 1.832, 7.214], [1.47, 8.626, 20.978], [3.013, 3.07, 23.649], [5.397, 1.296, 20.221], [1.764, 6.562, 25.236], [5.867, 4.817, 25.66], [9.542, 8.532, 22.016], [2.837, 10.19, 21.547], [0.618, 4.813, 25.662], [1.765, 3.064, 25.236], [4.212, 1.255, 22.04], [8.262, 3.064, 23.65], [6.853, 1.503, 21.601], [6.632, 10.138, 20.03], [9.676, 8.312, 24.132], [7.014, 3.065, 25.236], [3.912, 7.488, 13.755], [2.669, 2.942, 21.581], [0.62, 8.313, 25.656], [4.427, 8.316, 24.131], [5.541, 10.066, 23.846], [1.593, 4.652, 21.541], [5.316, 4.593, 20.059], [6.275, 6.462, 20.201], [0.619, 1.315, 25.659], [8.261, 6.568, 23.649], [9.333, 1.25, 22.056], [9.437, 3.168, 19.896], [5.484, 8.402, 20.291], [3.06, 4.818, 25.608], [7.743, 6.343, 21.609], [0.29, 6.561, 23.846], [10.47, 2.659, 16.204], [4.06, 8.301, 22.01], [1.579, 6.29, 19.67], [8.018, 10.188, 21.557], [9.222, 7.013, 16.371], [0.292, 3.065, 23.846], [3.011, 10.064, 23.648], [9.392, 4.778, 21.976], [9.677, 4.813, 24.133], [1.085, 3.522, 18.826], [4.147, 5.039, 21.779], [2.944, 6.496, 18.011], [3.774, 7.322, 19.769], [8.311, 1.318, 25.607], [1.763, 10.063, 25.233], [7.053, 3.339, 17.225], [1.681, 1.279, 21.347], [4.021, 2.904, 20.157], [9.677, 1.315, 24.132], [5.869, 1.315, 25.661], [7.013, 6.565, 25.235], [8.299, 2.968, 21.535], [3.061, 8.315, 25.606], [2.824, 6.552, 21.365], [3.061, 1.316, 25.601], [6.989, 8.308, 21.753], [8.308, 4.816, 25.604], [4.427, 4.816, 24.132], [8.513, 2.098, 17.852], [8.312, 8.315, 25.608], [8.261, 10.066, 23.65], [0.098, 4.866, 20.126], [5.54, 3.065, 23.847], [3.012, 6.565, 23.649], [5.87, 8.318, 25.659], [9.38, 6.699, 20.409], [0.288, 10.064, 23.846], [3.522, 8.322, 17.147], [4.429, 1.315, 24.13], [7.015, 10.065, 25.237], [5.54, 6.567, 23.845], [7.008, 2.873, 12.047], [2.483, 3.014, 10.096], [5.164, 3.179, 16.516], [0.461, 0.874, 18.378], [5.164, 0.211, 17.414], [6.752, 8.172, 15.934], [10.333, 7.955, 18.435], [4.098, 10.163, 20.029], [4.161, 8.922, 13.661], [4.132, 4.102, 15.35], [8.078, 9.138, 11.255], [3.387, 5.491, 16.146], [9.399, 9.841, 19.959], [2.835, 3.111, 14.968], [9.148, 9.24, 9.942], [6.362, 2.979, 19.223], [6.886, 4.476, 21.549], [4.255, 5.129, 18.532], [5.114, 9.101, 16.848], [7.27, 6.487, 15.714], [10.236, 6.684, 17.432], [5.877, 8.294, 18.25], [5.173, 3.938, 13.765], [5.777, 5.813, 15.25], [10.291, 8.37, 20.28], [6.722, 10.44, 11.021], [7.329, 5.321, 17.178], [10.013, 4.466, 14.374], [10.326, 2.392, 18.072], [9.822, 5.46, 18.238], [5.108, 9.268, 12.423]]}, "structure_after_r2SCAN": {"cell_angstrom": [10.5, 10.5, 31.0], "elements": "Si O Si O Si O Si Si O O O Si O Si O O O Si O O O O Si O Si O O O O Si O O O O O O Si Si Si Si Si O O O O O Si O O O O O O O O O Si O O O Si Si O O O Si O Si O O Si Si O O Hf Hf O O Hf O Hf O O O O Hf Hf O Hf O Hf O O Hf O O O O O Hf O Hf O O O O Hf O O O O Hf O O Hf O O Hf Hf O O Hf O Hf Hf O Hf O O O Hf O O O Hf O O O O O O Hf Hf O O O O O O O O O P Mo Mo O O O O O O O Mo Mo P O O O Mo O O O Mo O O", "tags": "0101000011111101111111011001100100101110100001111000001000010100110100101212211221211221122211122111212111112212111122111222121212212212221212221111111111111111111111111111111", "positions_angstrom": [[3.743, 9.258, 7.436], [5.013, 9.571, 14.562], [0.996, 9.025, 6.594], [4.627, 3.269, 11.357], [5.669, 6.847, 7.602], [3.729, 0.395, 7.649], [1.188, 6.043, 6.275], [9.689, 3.949, 6.043], [8.608, 9.376, 12.991], [1.564, 8.014, 12.581], [9.026, 4.367, 12.046], [8.743, 1.596, 9.477], [1.249, 7.245, 10.18], [1.434, 3.873, 10.943], [6.398, 7.084, 9.027], [1.298, 6.812, 16.371], [5.381, 1.139, 12.796], [9.731, 3.088, 14.89], [0.296, 4.452, 9.97], [9.298, 1.159, 11.016], [8.277, 3.301, 15.546], [0.829, 2.717, 11.897], [3.985, 4.706, 6.396], [8.064, 5.99, 13.912], [5.336, 0.134, 11.524], [5.349, 4.508, 5.47], [6.988, 3.467, 7.304], [8.452, 3.137, 9.837], [3.018, 9.905, 13.194], [10.188, 5.199, 8.709], [9.614, 4.097, 7.671], [0.612, 0.168, 12.694], [8.946, 6.193, 8.993], [3.477, 3.138, 6.634], [1.916, 5.228, 11.747], [4.702, 2.614, 8.716], [5.494, 2.738, 12.606], [9.406, 5.388, 13.221], [3.997, 2.414, 10.152], [4.295, 1.884, 7.332], [7.832, 3.852, 11.13], [2.595, 9.152, 6.286], [4.532, 5.652, 7.646], [8.241, 4.316, 5.338], [0.747, 9.041, 8.205], [4.256, 0.824, 10.52], [1.169, 6.705, 11.725], [7.709, 7.359, 11.178], [10.214, 6.499, 12.407], [8.18, 1.117, 6.3], [0.695, 7.567, 5.927], [9.844, 1.242, 8.309], [0.072, 10.287, 6.106], [0.232, 5.026, 5.457], [1.844, 9.749, 10.652], [2.716, 5.594, 5.871], [6.854, 4.629, 6.152], [5.634, 1.477, 6.519], [7.288, 1.22, 8.71], [9.653, 1.983, 13.707], [9.772, 1.103, 6.658], [10.319, 1.514, 12.292], [5.046, 8.304, 7.099], [3.22, 8.6, 8.829], [6.963, 5.041, 10.494], [7.568, 6.395, 9.87], [6.85, 6.189, 6.662], [1.712, 8.645, 9.467], [0.929, 5.877, 7.886], [10.278, 2.436, 5.859], [1.706, 9.582, 12.26], [7.044, 1.832, 7.214], [1.307, 8.691, 20.473], [2.81, 3.235, 23.153], [5.211, 1.436, 19.911], [1.561, 6.727, 24.739], [5.664, 4.981, 25.163], [9.353, 8.607, 21.5], [2.63, 10.293, 21.073], [0.414, 4.978, 25.166], [1.561, 3.229, 24.739], [3.964, 1.418, 21.557], [8.059, 3.228, 23.153], [6.628, 1.583, 21.349], [6.483, 10.357, 19.583], [9.473, 8.477, 23.635], [6.811, 3.229, 24.74], [3.954, 7.455, 13.656], [2.392, 3.086, 20.966], [0.416, 8.478, 25.159], [4.223, 8.481, 23.635], [5.338, 10.231, 23.35], [1.427, 4.899, 21.224], [5.247, 4.774, 19.753], [6.17, 6.638, 19.807], [0.416, 1.479, 25.162], [8.058, 6.732, 23.152], [9.139, 1.482, 21.48], [9.099, 3.539, 19.195], [5.35, 8.578, 19.844], [2.857, 4.982, 25.111], [7.66, 6.585, 21.129], [0.087, 6.726, 23.35], [10.746, 2.699, 16.175], [3.872, 8.458, 21.535], [1.666, 6.182, 19.138], [7.858, 10.371, 21.077], [9.301, 7.052, 15.941], [0.089, 3.229, 23.349], [2.807, 10.228, 23.151], [9.239, 4.92, 21.452], [9.474, 4.977, 23.636], [1.089, 3.314, 19.096], [3.995, 5.203, 21.327], [3.019, 6.496, 17.548], [3.706, 7.429, 19.298], [8.108, 1.483, 25.111], [1.56, 10.228, 24.736], [7.516, 3.43, 17.378], [1.464, 1.354, 20.989], [3.934, 3.088, 19.685], [9.474, 1.48, 23.635], [5.665, 1.479, 25.164], [6.809, 6.73, 24.738], [7.985, 3.156, 20.986], [2.858, 8.479, 25.11], [2.686, 6.698, 20.901], [2.858, 1.481, 25.104], [6.815, 8.515, 21.31], [8.105, 4.98, 25.108], [4.223, 4.98, 23.636], [8.75, 1.696, 17.659], [8.109, 8.48, 25.111], [8.057, 10.231, 23.154], [0.016, 5.01, 19.722], [5.337, 3.23, 23.351], [2.808, 6.73, 23.152], [5.666, 8.482, 25.162], [9.255, 6.835, 19.812], [0.085, 10.228, 23.349], [3.646, 8.281, 16.681], [4.226, 1.479, 23.634], [6.812, 10.23, 24.74], [5.337, 6.731, 23.348], [7.018, 2.942, 12.163], [2.508, 3.041, 10.043], [5.684, 3.129, 16.717], [0.731, 0.764, 18.219], [5.102, 0.235, 17.004], [6.798, 8.053, 15.619], [10.42, 8.022, 17.979], [3.945, 10.299, 19.593], [4.213, 8.871, 13.436], [4.308, 3.692, 15.622], [8.17, 9.134, 11.383], [3.2, 5.046, 15.926], [9.184, 9.947, 19.405], [3.261, 2.381, 15.664], [9.535, 9.189, 10.377], [6.528, 3.111, 19.274], [6.732, 4.758, 21.292], [4.477, 5.274, 18.053], [5.203, 9.131, 16.465], [7.287, 6.358, 15.578], [10.397, 6.768, 16.92], [5.996, 8.407, 17.902], [5.004, 3.551, 13.898], [5.789, 5.588, 15.287], [10.115, 8.521, 19.742], [6.794, 10.341, 10.86], [7.511, 5.443, 17.192], [10.251, 4.521, 14.309], [10.449, 2.22, 17.953], [10.133, 5.486, 17.701], [5.005, 9.132, 12.08]]}, "run_times": ["melt and quench of 2 cells with the learned potential PET-MAD, 64 runs (175 atoms): 2,249 to 5,786 s each on 4 vCPUs (AMD EPYC, Intel Xeon).", "r²SCAN relaxation, 127 runs (175 atoms): 171 to 1,363 s each on 16 vCPUs (AMD EPYC, Intel Xeon).", "HSE06 single point, 3 runs (175 atoms): 626 to 751 s each on 16 vCPUs (AMD EPYC).", "r²SCAN relaxation (175 atoms): 1,046 s on 16 vCPUs (Intel Xeon)."]}